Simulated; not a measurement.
{"material": "amorphous SiO₂/largely crystalline HfO₂ with an oxide layer of 75% Ce and 25% Sr", "family": "dipole layers between amorphous silica and largely crystalline hafnia", "design": {"dopant": "Sr", "codopant": "Ce", "share": 75}, "added_cations_1e14_per_cm2": {"Ce": 5.44, "Sr": 1.81}, "method": "Learned potentials made this structure. NEP89 quenched the two films, and PET-MAD relaxed them, and then, with every mass set to 25 u, melted the middle of the stack at 5000 K, held it at 3200 K for 4.5 ps, cooled it to 1400 K in 9 ps and then to 100 K, and relaxed it. r²SCAN at 500 eV (PAW, Γ point, dipole correction) then relaxed it for up to 12 steps, towards 0.12 eV/Å. Atoms tagged 0 stayed where the potentials put them, and those tagged 2 moved as one body. The undoped stacks' and crystalline oxides' values were calculated beforehand in the DFT code, with the same PAW files. A threshold shift is the vacuum step of a blank, which is the same stack with a layer of HfO₂, less this stack's.", "check_against_measurements": "This method missed its check: for six elements, differences between mean shifts were 0.32 V off, where 0.25 was allowed and predicting no change gives 0.44. That supports a large change's direction, and not its size. The other quantities are unchecked. No measured shift was compared for Ce. Measured with Sr alone, in other stacks: the most negative of five caps of unknown dose (Kirsch et al., Applied Physics Letters, 2008), whose shifts were 0.25 to 0.6 V in size (Sivasubramani et al., VLSI Symposium 2007).", "limits": "There is no silicon channel, gate metal or fixed charge, and the layer was put at the interface by hand. The potentials have no explicit long-range electrostatics. PET-MAD's energies favour large dipoles more than r²SCAN's do, so it probably exaggerates differences between layers. The slab's free faces can set its gap. The melt's height is fixed by an assumed volume for each oxide, which the added thickness mostly repeats.", "note": "This is one small glass. Its step scatters from glass to glass by 0.6 to 1.2 V, depending on the layer, so only the mean of many is a prediction. A state's shares are as the DFT code divides it among the atoms, and another division would give other shares.", "zero_of_the_shifts": "The blank only adds HfO₂ to HfO₂, which should shift nothing, yet its vacuum step lies 0.26 ± 0.05 V from that of the stack with no layer, for an unknown cause. So the zero of these shifts is unsure by about that much, and those from the blank were mostly more negative than the measured ones.", "threshold_shift_of_all_cells_V": {"mean": -0.599, "standard_error": 0.063, "cells": 122, "mean_from_the_stack_with_no_layer": -0.347}, "left_out_of_the_mean_because": "the gap was under 0.2 eV", "r2SCAN": {"vacuum_step_hafnia_less_silica_eV": 0.255, "slab_gap_eV": 0.066, "highest_filled_state_shares": {"O": 0.94, "Si": 0.0, "Hf": 0.04, "Ce": 0.01, "Sr": 0.0}, "lowest_empty_state_shares": {"O": 0.05, "Si": 0.0, "Hf": 0.0, "Ce": 0.95, "Sr": 0.0}, "threshold_shift_V": -1.775, "largest_force_left_eV_per_angstrom": 0.406, "dopants": {"Ce": {"effective_coordination_number": 4.5, "oxygen_bond_angstrom": 2.208, "share_of_its_oxygens_on_Si": 0.44, "share_of_its_oxygens_on_Hf": 0.64}, "Sr": {"effective_coordination_number": 5.29, "oxygen_bond_angstrom": 2.538, "share_of_its_oxygens_on_Si": 0.18, "share_of_its_oxygens_on_Hf": 0.91}}, "Si_O_Si_bridges": 41, "oxygens_on_one_Si": 14, "O_O_bonds": 0}, "structure_from_the_learned_potentials": {"cell_angstrom": [10.5, 10.5, 30.0], "elements": "O Si O Si O O O Si O O Si Si O O Si Si O Si O Si O O O O O O Si O O Si Si O Si O O O O O O O O O Si O Si Si Si Si O O O O O O O O Si Si O O O O Si Si O O Si O O O O Si O O Hf O Hf O O O O O O O Hf Hf O Hf O O O O O O O O O O O Hf O Hf O O O Hf Hf O Hf O Hf O O O O Hf O O O O O Hf Hf Hf O Hf O Hf O O O O O Hf Hf O Hf Hf Hf O Hf O Hf O Ce Sr Ce Ce O O O Ce Ce O O Ce Sr O O O O O O O O O", "tags": "1001101011100111000101100011100111001000000110010111100010001011001111101211211111111112221221112222222121112221222121212221111122212112222111221111111111111111111111", "positions_angstrom": [[7.462, 0.094, 10.698], [8.084, 5.656, 6.926], [2.458, 1.23, 8.122], [2.058, 2.002, 11.426], [4.127, 6.556, 10.343], [4.621, 7.228, 5.831], [2.445, 3.036, 10.213], [8.967, 0.831, 7.51], [3.458, 8.928, 11.682], [6.402, 8.239, 11.036], [4.408, 3.301, 15.316], [7.81, 8.662, 7.128], [7.625, 8.585, 8.761], [8.319, 6.454, 10.983], [3.276, 7.285, 11.555], [6.732, 9.333, 9.897], [8.011, 5.58, 8.554], [2.859, 3.557, 6.093], [8.404, 7.239, 6.599], [7.417, 7.332, 11.986], [5.014, 1.647, 7.569], [7.538, 8.596, 15.06], [0.824, 6.546, 14.937], [6.356, 9.006, 6.496], [0.539, 3.223, 8.291], [4.599, 8.04, 8.294], [3.72, 0.192, 15.514], [9.382, 4.232, 10.356], [6.614, 6.497, 13.108], [5.016, 5.669, 6.245], [3.93, 6.607, 8.721], [8.48, 8.299, 12.708], [1.224, 7.376, 9.544], [9.602, 4.246, 13.043], [9.648, 1.973, 6.562], [4.716, 5.544, 7.823], [9.862, 9.906, 11.213], [10.43, 6.488, 9.278], [6.643, 5.344, 6.161], [5.637, 10.237, 9.084], [2.336, 6.854, 8.478], [2.965, 3.714, 7.705], [6.07, 1.26, 8.716], [1.959, 5.099, 17.34], [3.755, 10.217, 12.619], [10.417, 3.417, 6.772], [4.815, 8.59, 6.765], [8.559, 9.297, 14.0], [9.85, 0.458, 8.805], [5.33, 10.435, 12.849], [5.059, 9.81, 15.744], [1.266, 0.871, 10.594], [1.714, 7.075, 11.072], [3.967, 4.629, 5.498], [7.546, 1.38, 8.069], [0.984, 8.976, 9.37], [8.692, 0.383, 11.71], [3.644, 0.997, 6.98], [3.87, 9.921, 6.55], [9.304, 4.615, 6.541], [3.344, 4.477, 14.965], [1.226, 3.705, 5.79], [9.064, 5.72, 9.774], [8.896, 3.578, 11.755], [8.76, 9.914, 6.723], [3.258, 1.998, 5.734], [0.278, 10.298, 9.938], [1.455, 2.734, 12.708], [5.854, 2.17, 10.047], [9.2, 1.94, 11.655], [5.582, 3.3, 14.169], [2.073, 2.758, 8.657], [10.127, 4.754, 18.484], [3.339, 9.046, 22.68], [4.649, 9.603, 17.999], [3.409, 7.364, 15.758], [1.587, 7.932, 22.966], [10.466, 2.335, 18.777], [3.125, 2.459, 18.784], [7.72, 2.367, 18.077], [5.177, 7.278, 20.792], [9.141, 0.118, 19.442], [4.988, 2.336, 20.74], [8.743, 5.262, 20.713], [3.251, 1.093, 20.358], [1.616, 3.816, 18.997], [5.716, 6.258, 15.95], [10.337, 0.019, 24.068], [8.586, 4.116, 24.494], [5.085, 4.116, 24.502], [0.532, 3.96, 15.268], [8.589, 1.31, 24.443], [1.589, 9.37, 24.492], [6.609, 4.391, 19.512], [5.33, 1.06, 18.236], [1.573, 2.591, 20.854], [10.336, 9.046, 22.679], [8.586, 9.368, 24.494], [5.086, 6.559, 24.445], [3.338, 5.266, 24.07], [10.334, 1.269, 22.484], [3.339, 0.015, 24.071], [1.584, 6.56, 24.437], [8.461, 7.845, 20.873], [1.583, 1.312, 24.441], [8.556, 3.702, 19.383], [0.014, 1.131, 20.446], [8.356, 2.814, 15.072], [6.837, 0.017, 24.071], [3.339, 3.796, 22.68], [8.585, 2.681, 22.968], [6.483, 8.896, 17.997], [6.833, 3.797, 22.681], [3.339, 1.269, 22.488], [5.087, 9.367, 24.498], [0.0, 5.595, 16.611], [6.832, 6.52, 22.489], [0.108, 1.285, 16.244], [6.834, 9.048, 22.678], [1.63, 7.775, 20.787], [10.336, 6.518, 22.484], [8.586, 7.932, 22.968], [6.835, 5.265, 24.072], [3.301, 6.677, 20.202], [3.972, 5.017, 19.056], [8.032, 7.978, 17.063], [3.715, 7.532, 18.367], [3.868, 5.836, 17.085], [1.59, 4.118, 24.494], [3.338, 6.52, 22.487], [5.09, 1.31, 24.447], [3.412, 1.178, 11.906], [8.588, 6.557, 24.438], [9.152, 1.029, 17.653], [6.989, 6.324, 20.33], [10.338, 3.794, 22.679], [5.087, 7.929, 22.969], [1.588, 2.68, 22.967], [10.338, 5.266, 24.067], [4.893, 3.785, 16.807], [5.183, 2.994, 18.78], [10.238, 7.357, 17.553], [5.086, 2.679, 22.971], [6.835, 1.271, 22.487], [1.606, 5.097, 13.772], [6.828, 0.091, 20.301], [10.243, 6.761, 20.06], [10.209, 2.059, 14.439], [8.586, 5.87, 15.888], [4.327, 9.956, 19.955], [3.805, 1.79, 15.273], [5.086, 7.713, 14.638], [5.864, 1.981, 12.18], [3.475, 6.615, 12.982], [10.033, 9.761, 14.368], [7.504, 4.671, 14.509], [0.971, 8.962, 16.102], [1.58, 0.036, 20.149], [8.723, 2.441, 20.874], [7.835, 6.705, 18.604], [8.077, 0.27, 13.218], [2.909, 10.292, 16.849], [1.611, 5.348, 20.221], [7.312, 3.654, 12.133], [9.014, 9.675, 16.994], [3.024, 10.087, 14.092]]}, "structure_after_r2SCAN": {"cell_angstrom": [10.5, 10.5, 30.0], "elements": "O Si O Si O O O Si O O Si Si O O Si Si O Si O Si O O O O O O Si O O Si Si O Si O O O O O O O O O Si O Si Si Si Si O O O O O O O O Si Si O O O O Si Si O O Si O O O O Si O O Hf O Hf O O O O O O O Hf Hf O Hf O O O O O O O O O O O Hf O Hf O O O Hf Hf O Hf O Hf O O O O Hf O O O O O Hf Hf Hf O Hf O Hf O O O O O Hf Hf O Hf Hf Hf O Hf O Hf O Ce Sr Ce Ce O O O Ce Ce O O Ce Sr O O O O O O O O O", "tags": "1001101011100111000101100011100111001000000110010111100010001011001111101211211111111112221221112222222121112221222121212221111122212112222111221111111111111111111111", "positions_angstrom": [[7.44, -0.015, 10.8], [8.084, 5.656, 6.926], [2.458, 1.23, 8.122], [2.157, 1.942, 11.381], [4.121, 6.473, 10.33], [4.621, 7.228, 5.831], [2.488, 3.028, 10.201], [8.967, 0.831, 7.51], [3.564, 8.843, 11.622], [6.291, 8.11, 10.906], [4.467, 3.06, 15.239], [7.81, 8.662, 7.128], [7.625, 8.585, 8.761], [8.297, 6.331, 10.962], [3.289, 7.218, 11.542], [6.699, 9.292, 9.891], [8.011, 5.58, 8.554], [2.859, 3.557, 6.093], [8.404, 7.239, 6.599], [7.317, 7.229, 11.853], [5.014, 1.647, 7.569], [7.529, 8.338, 14.882], [1.113, 6.267, 15.002], [6.356, 9.006, 6.496], [0.539, 3.223, 8.291], [4.599, 8.04, 8.294], [3.686, 0.038, 15.415], [9.408, 4.162, 10.302], [6.556, 6.403, 12.996], [5.016, 5.669, 6.245], [3.93, 6.607, 8.721], [8.332, 8.302, 12.472], [1.226, 7.378, 9.545], [9.754, 4.144, 12.957], [9.648, 1.973, 6.562], [4.716, 5.544, 7.823], [9.926, 9.88, 11.214], [10.43, 6.488, 9.278], [6.643, 5.344, 6.161], [5.637, 10.237, 9.084], [2.336, 6.854, 8.478], [2.965, 3.714, 7.705], [6.07, 1.26, 8.716], [2.203, 4.623, 17.3], [3.845, 10.148, 12.533], [10.417, 3.417, 6.772], [4.815, 8.59, 6.765], [8.647, 9.0, 13.913], [9.85, 0.458, 8.805], [5.417, 10.388, 12.776], [5.087, 9.762, 15.554], [1.288, 0.874, 10.555], [1.721, 7.069, 11.064], [3.967, 4.629, 5.498], [7.546, 1.38, 8.069], [0.984, 8.976, 9.37], [8.721, 0.262, 11.761], [3.644, 0.997, 6.98], [3.87, 9.921, 6.55], [9.304, 4.615, 6.541], [3.512, 4.334, 14.946], [1.226, 3.705, 5.79], [9.087, 5.666, 9.752], [8.936, 3.531, 11.721], [8.76, 9.914, 6.723], [3.258, 1.998, 5.734], [0.291, 10.3, 9.922], [1.573, 2.634, 12.686], [5.901, 2.187, 10.032], [9.098, 1.863, 11.666], [5.549, 3.025, 13.998], [2.073, 2.758, 8.657], [10.292, 4.205, 18.321], [3.612, 8.506, 22.57], [4.525, 9.132, 17.842], [3.73, 7.206, 15.836], [1.859, 7.391, 22.856], [10.564, 1.751, 18.63], [3.389, 2.191, 18.696], [7.712, 1.764, 18.116], [5.454, 6.846, 20.685], [9.28, -0.435, 19.42], [5.282, 1.826, 20.58], [8.988, 4.751, 20.559], [3.524, 0.666, 20.195], [1.726, 3.253, 18.915], [6.048, 5.892, 15.723], [10.61, -0.522, 23.959], [8.858, 3.576, 24.385], [5.357, 3.575, 24.392], [0.684, 3.69, 15.185], [8.861, 0.77, 24.334], [1.862, 8.83, 24.383], [6.881, 3.914, 19.386], [5.287, 0.556, 18.123], [1.779, 2.059, 20.71], [10.609, 8.506, 22.57], [8.858, 8.828, 24.385], [5.359, 6.018, 24.335], [3.611, 4.726, 23.961], [10.606, 0.728, 22.374], [3.612, -0.525, 23.962], [1.856, 6.02, 24.328], [8.705, 7.324, 20.774], [1.855, 0.771, 24.331], [8.77, 3.18, 19.329], [0.241, 0.553, 20.332], [8.307, 2.839, 14.951], [7.11, -0.524, 23.961], [3.612, 3.256, 22.57], [8.858, 2.14, 22.859], [6.184, 8.194, 17.384], [7.106, 3.257, 22.571], [3.611, 0.729, 22.379], [5.36, 8.827, 24.388], [0.244, 5.244, 16.642], [7.104, 5.98, 22.379], [-0.163, 0.879, 16.023], [7.107, 8.507, 22.569], [1.88, 7.277, 20.718], [10.609, 5.978, 22.375], [8.858, 7.391, 22.859], [7.108, 4.725, 23.963], [3.565, 6.214, 20.137], [4.472, 4.776, 18.89], [7.955, 7.429, 16.874], [3.639, 7.158, 18.328], [4.026, 5.468, 17.051], [1.862, 3.578, 24.385], [3.611, 5.979, 22.377], [5.363, 0.77, 24.337], [3.518, 1.098, 11.786], [8.861, 6.017, 24.329], [9.157, 0.464, 17.645], [7.221, 5.82, 20.248], [10.61, 3.254, 22.57], [5.359, 7.389, 22.86], [1.861, 2.14, 22.857], [10.61, 4.726, 23.958], [5.136, 3.429, 16.667], [5.488, 2.52, 18.63], [10.74, 6.868, 17.716], [5.358, 2.139, 22.862], [7.108, 0.731, 22.377], [1.752, 4.936, 13.685], [6.95, -0.487, 20.304], [10.523, 6.314, 19.986], [10.185, 2.006, 14.367], [8.846, 5.738, 15.829], [4.513, 9.44, 19.837], [3.697, 1.644, 15.248], [5.276, 7.669, 14.66], [5.998, 1.92, 12.135], [3.469, 6.512, 12.952], [10.158, 9.015, 14.289], [7.459, 4.667, 14.502], [0.994, 8.59, 16.143], [1.852, -0.375, 19.771], [9.012, 1.923, 20.779], [7.96, 6.393, 18.506], [8.361, 0.131, 13.346], [2.883, 10.0, 16.701], [1.93, 4.825, 20.048], [7.359, 3.666, 12.108], [9.01, 9.082, 16.997], [3.043, 10.003, 13.949]]}, "run_times": ["melt and quench of 2 cells with the learned potential PET-MAD, 64 runs (166 atoms): 2,033 to 5,588 s each on 4 vCPUs (AMD EPYC, Intel Xeon).", "r²SCAN relaxation, 128 runs (166 atoms): 487 to 14,001 s each on 16 vCPUs (AMD EPYC, Intel Xeon).", "HSE06 single point, 4 runs (166 atoms): 531 to 1,068 s each on 16 vCPUs (AMD EPYC, Intel Xeon)."]}